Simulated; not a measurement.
{"formula": "C28H22N2O18Sm2", "space_group": "P-1", "property": "point defect", "of": {"defect": "H vacancy", "site": ["H", "2i", 0.4283, 0.385, 0.9261]}, "method": {"name": "HSE06 supercell at one k-point, with the atoms held where r²SCAN+rVV10 left them after a search in PBEsol, and corrected for its size", "program": "VASP 6.6.1, with our DFT code for the band gap and the permittivities, and pydefect 0.10.1 for the correction"}, "notes": ["The remaining notes are on the crystal's structure and ground state.", "Sm is calculated as trivalent, with its 4f electrons held in the core, so their moment and levels are left out. Its PAW file is pslibrary's, regenerated with an added f projector that was set by agreement with VASP.", "Sm's empty 4f level may really lie below the conduction band, and narrow the gap.", "The gap in r²SCAN+rVV10 is usually too narrow, unless a real 4f level lies inside it."], "caution": "Some of these results are doubtful; see the notes after them.", "structure": {"cell": {"a": 7.218, "b": 8.42, "c": 11.875, "alpha": 74.45, "beta": 87.19, "gamma": 85.75}, "sites": [["N", "2i", 0.0102, 0.2074, 0.0659], ["H", "2i", 0.0885, 0.1143, 0.5622], ["H", "2i", 0.062, 0.1008, 0.3551], ["H", "2i", 0.1059, 0.3753, 0.8492], ["H", "2i", 0.0941, 0.305, 0.5313], ["H", "2i", 0.1387, 0.7251, 0.7969], ["H", "2i", 0.1827, 0.1319, 0.9399], ["H", "2i", 0.2072, 0.1582, 0.7176], ["H", "2i", 0.3635, 0.7515, 0.9133], ["H", "2i", 0.3937, 0.9537, 0.0837], ["H", "2i", 0.4152, 0.1343, 0.7429], ["H", "2i", 0.4283, 0.385, 0.9261], ["Sm", "2i", 0.3007, 0.6888, 0.496], ["C", "2i", 0.0217, 0.8007, 0.8186], ["C", "2i", 0.0424, 0.6273, 0.1324], ["C", "2i", 0.073, 0.4833, 0.3416], ["C", "2i", 0.0903, 0.1015, 0.2648], ["C", "2i", 0.1145, 0.7014, 0.0218], ["C", "2i", 0.1618, 0.1215, 0.0326], ["C", "2i", 0.1603, 0.5584, 0.2243], ["C", "2i", 0.2401, 0.9983, 0.235], ["C", "2i", 0.2774, 0.0229, 0.1128], ["C", "2i", 0.3058, 0.6946, -0.0004], ["C", "2i", 0.3535, 0.5572, 0.2048], ["C", "2i", 0.4066, 0.0429, 0.5148], ["C", "2i", 0.4228, 0.62, 0.0911], ["C", "2i", 0.4885, 0.4799, 0.3], ["O", "2i", 0.0178, 0.2132, 0.5733], ["O", "2i", 0.0844, 0.5714, 0.655], ["O", "2i", 0.164, 0.478, 0.4311], ["O", "2i", 0.2652, 0.9584, 0.5345], ["O", "2i", 0.2924, 0.1203, 0.7811], ["O", "2i", 0.335, 0.89, 0.3094], ["O", "2i", 0.4071, 0.1898, 0.517], ["O", "2i", 0.4284, 0.6546, 0.7011], ["O", "2i", 0.4819, 0.4464, 0.6218]], "relaxed_in": "r²SCAN+rVV10", "starting_structure": "a measured one from the Crystallography Open Database"}, "values": {"host_band_gap_eV": 4.06, "stable_charges": [0, -1], "transition_levels": [{"charges": "0/-1", "above_valence_band_eV": 3.03, "below_conduction_band_eV": 1.03}]}, "ground_state": {"method": "r²SCAN+rVV10", "program": "our DFT code", "energy_above_hull_meV_per_atom": 171, "magnetic_order_without_4f_moments": "none"}, "notes_on_the_results": {"notes": ["Charges from +3 to −1 were calculated, in a supercell of 144 atoms whose images lie 10.7 Å apart. There, at one mean-value k-point, away from Γ, VASP relaxed ten defect structures with PBEsol, and then, with r²SCAN+rVV10, the best at each charge that the defect held. A relaxation stops, often at its first step in the second functional, once it is predicted to gain under 4 meV more in the first or 8 meV in the second, and that gain is counted. One that runs out of steps may have up to 50 meV left. The size correction (after Kumagai and Oba) uses a static permittivity of 4.2 to 5.8 by axis. Of two sites it is on the one that is lowest at a charge of +1, by 0.35 eV in PBEsol. Its other charges were started only there, and on another site its levels may differ. Of the eleven sites that H has, only three were calculated.", "VASP then ran HSE06 on three of the defect's structures and on the perfect cell, with the atoms held. Those are the states that were stable in r²SCAN or might become so, and the hybrid hasn't tested any other charge. The valence-band top is the perfect cell's highest level, moved by r²SCAN's step from its k-point to the true top, and the gap of 4.1 eV is HSE06's by our DFT code. The 4f electrons of Sm are held in the core, so any band edge, level or trapping that they would bring is left out.", "As the Fermi level rises through the gap, the defect's charge goes from 0 to −1. (0/−1) lies 3.03 eV above the valence-band top and 1.03 eV below the conduction-band bottom. No positive state was found to be stable in the gap (though the crossing (+1/0) lies only 0.35 eV inside the valence band).", "Counting from the valence-band top, the study from r²SCAN+rVV10's energies, in the same gap, has (0/−1) at 2.99 eV.", "At a charge of 0, with one unpaired electron and 73% of the atoms' spin on one C, its nearest C (at first 1.08 Å away) moves about 0.05 Å outwards. At a charge of −1, its nearest C (at first 1.08 Å away) moves about 0.15 Å inwards.", "It didn't settle on every site, so a lower one may have been missed.", "HSE06 often makes so wide a gap too narrow, by a few tenths of an eV or, in the widest, by over 2 eV, so levels may lie further from one edge or both than is given, and one just inside the true gap may be missed."], "on_the_method": {"known_error": "This sort of defect wasn't checked systematically, but donors' levels deeper than 0.1 eV were 0.3 eV from measured ones on average, and anion vacancies' 0.5 eV."}}, "run_times": {"this_property": ["Our DFT code, r²SCAN single point, 2 runs (72 atoms): 28 s (18 k-points) and 67 s (72 k-points) on 16 vCPUs (Intel Xeon).", "Our DFT code, r²SCAN single point with band energies, 4 runs (72 atoms): from 26 s (18 k-points, bands at 15 k-points) to 76 s (18 k-points, bands at 96 k-points) on 16 vCPUs (Intel Xeon), summing to 3.5 min.", "Our DFT code, HSE06 single point with band energies (72 atoms, 12 k-points, bands at 4 k-points): 6.2 min on 32 vCPUs (Intel Xeon).", "Our DFT code, r²SCAN DFPT Γ-point phonons, permittivity and Born charges with their ground state (72 atoms, 18 k-points, 144-point k-mesh for the field's response in a reduced basis): 4.4 h on 16 vCPUs (Intel Xeon).", "pydefect, finite-size charge corrections, 12 runs: 2 to 4 s each on 4 vCPUs, summing to 41 s.", "Its runs, timed or not, include those on the perfect crystal, and the semilocal search for the defect's structures."]}}